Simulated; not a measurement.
{"formula": "Rb3NI", "space_group": "P-1", "property": "relaxed structure and formation energy", "method": {"name": "r²SCAN+rVV10", "program": "dft", "known_error": "On layered crystals in our tests, it missed measured formation enthalpies by 0.08 eV per atom and volumes by 1.9% on average. Its competing phases and elements may have used any of our builds. Put on one zero, their energies agreed within 0.13 meV per atom in nine of ten, but about one magnetic run in fifty ended in another state."}, "notes": ["The values with spin–orbit coupling rest on a further run, with no atom moved and the spins started along c. All the others leave it out.", "The hull is built from a list of measured and predicted phases of these elements, in the same method. Most of those were relaxed by a learned potential and then loosely by DFT, which in a few left the potential's cell as it was.", "The states at the Fermi level are averaged over about 0.1 eV.", "A label such as Rb1 counts that element's sites, in the structure's order.", "The formation energy is relative to bcc Rb, N₂ molecules and solid I₂.", "Our list of phases has no other structure of this formula, so none was compared.", "r²SCAN+rVV10 can give a metal moments that are too large, or that the real one lacks, and can choose the wrong order."], "caution": "Some of these results are doubtful; see the notes after them.", "structure": {"cell": {"a": 4.738, "b": 10.491, "c": 11.38, "alpha": 105.73, "beta": 100.6, "gamma": 93.36}, "sites": [["Rb", "2i", 0.0243, 0.2817, -0.0035], ["Rb", "2i", 0.3055, 0.8997, 0.6724], ["Rb", "2i", 0.3915, 0.4336, 0.7171], ["N", "2i", 0.41, 0.5381, 0.0018], ["I", "2i", 0.1651, 0.8387, 0.3368]], "relaxed_in": "r²SCAN+rVV10", "before_relaxation": {"source": "a calculated one from the Alexandria database", "space_group": "P-1", "cell": {"a": 4.937, "b": 10.523, "c": 11.588, "alpha": 104.86, "beta": 101.09, "gamma": 92.65}, "sites": [["Rb", "2i", 0.0236, 0.2755, 0.0032], ["Rb", "2i", 0.3108, 0.9045, 0.6731], ["Rb", "2i", 0.3617, 0.4336, 0.6791], ["N", "2i", 0.4128, 0.5367, 0.0016], ["I", "2i", 0.1663, 0.8312, 0.3314]]}}, "values": {"formation_energy_eV_per_atom": -0.697, "energy_above_hull_meV_per_atom": 61, "cohesive_energy_eV_per_atom": 2.44, "band_gap_eV": 0.0, "states_at_fermi_level_per_eV_per_atom": 0.36, "unenhanced_sommerfeld_coefficient_mJ_per_K2_per_mol_of_atoms": 0.86, "density_g_per_cm3": 2.48, "volume_Å3_per_atom": 53.16, "magnetic_order": "ferromagnetic", "kind_of_order_is_decided_in_this_method": false, "net_moment_μB_per_formula_unit": 0.64, "formation_energy_with_spin_orbit_eV_per_atom": -0.691, "band_gap_with_spin_orbit_eV": 0.0, "states_at_fermi_level_with_spin_orbit_per_eV_per_atom": 0.37, "dimensions_of_bonding": 2, "is_polar": false, "nearest_neighbours_Å": {"N–N": 1.2, "Rb–N": 2.87, "Rb–I": 3.58}, "neighbours": {"Rb1": "3 N (1 at 2.87, 1 at 3.14 and 1 at 3.18 Å) and 1 I at 3.58 Å [RbN₃I, all to one side, with angles of 22 to 103°]", "Rb2": "3 I (1 at 3.62, 1 at 3.64 and 1 at 3.65 Å) [RbI₃, with angles of 81, 82 and 84°]", "Rb3": "2 N at 3.09 and 3.11 Å (22° apart) and 2 I at 3.61 and 3.63 Å [RbN₂I₂, all to one side, with angles of 22 to 109°]", "N": "1 N at 1.20 Å and 5 Rb at 2.87 to 3.18 Å", "I": "6 Rb at 3.58 to 3.65 Å"}, "lowest_mixture_of_other_formulas": [{"formula": "RbI", "space_group": "Fm-3m", "share_of_atoms": 0.4, "formation_energy_eV_per_atom": -1.71, "structure_is_from": "the Materials Project"}, {"formula": "RbN2", "space_group": "Cmcm", "share_of_atoms": 0.3, "formation_energy_eV_per_atom": -0.246, "structure_is_from": "Alexandria"}, {"formula": "Rb", "share_of_atoms": 0.3}], "energy_above_that_mixture_meV_per_atom": 61}, "notes_on_the_results": {"notes": ["DFT reaches this structure both by itself and after a learned potential has taken the relaxation's first steps. No distortion of lower symmetry was looked for, except any that an order of spins or orbitals brings, so the crystal may be unstable against one.", "The crystal's relaxation moved far from the starting structure.", "The strongest bonds, judged by their lengths, form layers, and the shortest contact between those is Rb–Rb at 5.08 Å.", "The magnetic order is undecided, since the lowest states are too close to rank with confidence."]}, "run_times": {"relaxation_and_ground_state": ["The learned potential PET-MAD, first guess at the structure, which DFT may not use (10 atoms): 11 s on 4 vCPUs (Intel Xeon).", "r²SCAN+rVV10 single point, 17 runs: from 5 s (10 atoms, 72 k-points, light settings) to 67 s (20 atoms, 36 k-points, spin-polarised, light settings) on 16 vCPUs, summing to 7.0 min.", "r²SCAN+rVV10 relaxation, 14 runs: from 12 s (10 atoms, 30 k-points, spin-polarised, 5 steps) to 5.2 min (20 atoms, 96 k-points, spin-polarised, 5 steps) on 16 vCPUs, summing to 26 min.", "r²SCAN+rVV10 single point with band energies (10 atoms, 192 k-points, bands at 259 k-points, spin-polarised): 47 s on 16 vCPUs (AMD EPYC).", "r²SCAN+rVV10 single point with density of states (10 atoms, 48 k-points, 384-point k-mesh for the density of states, spin-polarised): 18 s on 16 vCPUs (AMD EPYC).", "r²SCAN+rVV10+SOC single point with density of states (10 atoms, 48 k-points, 384-point k-mesh for the density of states): 59 s on 16 vCPUs (AMD EPYC).", "Together these used 9.5 vCPU-hours."]}}